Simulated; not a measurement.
{"formula": "LiMnPa2Se6", "space_group": "R3", "property": "magnetic ground state among collinear orders", "method": {"name": "r²SCAN+rVV10", "program": "dft", "known_error": "On compounds of Ce, Yb and the actinides in our tests, it told rightly whether a magnet has a net moment or is an antiferromagnet in 29 of 41, and gave moments to 30 of 43 that have no magnetic order. Its competing phases and elements may have used any of our builds. Put on one zero, their energies agreed within 0.13 meV per atom in nine of ten, but about one magnetic run in fifty ended in another state."}, "notes": ["The moments are spins alone, and a site's is that within a sphere whose radius is about 0.4 of its atom's shortest bond.", "A label such as Pa1 counts that element's sites, in the structure's order.", "The values with spin–orbit coupling rest on a further run, with no atom moved and the spins started along c. All the others leave it out.", "Few compounds of Pa have been made, so a missing competing phase is likelier than usual.", "A partly filled 5f shell has several states in r²SCAN, and a calculation can end in one that is up to 0.1 eV per atom above the lowest, with another gap and another ranking of the magnetic orders.", "The moments on protactinium are the spins alone, without the orbital moment, which opposes the spin and is usually as large or larger. The real moments on protactinium, and their order, may be quite different, or they may vanish.", "r²SCAN puts the filled 5f levels of protactinium too high and the empty ones too low, so the real gap may be much wider than r²SCAN's.", "The ground state's band edges weren't searched for again with spin–orbit coupling, so its gap with that may be too wide. The ground state's two gaps alone don't show whether spin–orbit coupling has inverted the bands.", "With spin–orbit coupling a gap in r²SCAN+rVV10 is usually too narrow, unless the bands are inverted, so it needn't be nearer the real one than the gap without."], "caution": "Some of these results are doubtful; see the notes after them.", "values": {"magnetic_order": "antiferromagnetic", "kind_of_order_is_decided_in_this_method": true, "net_moment_μB_per_formula_unit": 0.0, "site_moments_μB": {"Mn": [4.33, -4.33], "Pa1": [0.97, -0.97], "Pa2": [0.06, -0.06]}, "with_spin_orbit": {"sizes_of_spin_moments_μB": {"Mn": 4.33, "Pa": {"from": 0.02, "to": 0.82}}}, "without_it_on_the_same_k_points": {"sizes_of_spin_moments_μB": {"Mn": 4.33, "Pa": {"from": 0.06, "to": 0.97}}}, "list_of_orders": [{"order": "the ground state's order (spins opposed in none of the Mn–Mn pairs at 6.87 Å and all at 7.53 Å)", "energy_meV_per_magnetic_atom": -12.4}, {"order": "spins opposed in 2/3 of the Mn–Mn pairs at 6.87 Å and 2/3 at 7.53 Å", "energy_meV_per_magnetic_atom": -7.7}, {"order": "spins opposed in 2/3 of the Mn–Mn pairs at 6.87 Å and 1/3 at 7.53 Å", "energy_meV_per_magnetic_atom": -4.9}, {"order": "parallel spins on Mn with Pa1 opposed", "energy_meV_per_magnetic_atom": 0}]}, "structure": {"cell": {"a": 6.868, "c": 19.192}, "sites": [["Li", "3a", 0, 0, 0], ["Mn", "3a", 0, 0, 0.4895], ["Pa", "3a", 0, 0, 0.3068], ["Pa", "3a", 0, 0, 0.8114], ["Se", "9b", -0.0034, 0.3579, 0.2331], ["Se", "9b", 0.0163, 0.6683, 0.0687]], "relaxed_in": "r²SCAN+rVV10", "starting_structure": "a calculated one from the Alexandria database"}, "ground_state": {"method": "r²SCAN+rVV10", "program": "dft", "energy_above_hull_meV_per_atom": 83}, "notes_on_the_results": {"notes": ["By their coarse meshes of k-points, the list's energies can be several meV off.", "Spins are opposed in all of the Mn–Pa1 pairs at 3.51 Å and in none at 4.91 Å. The spins form (001) layers 2.9 to 3.5 Å apart, two up and two down.", "This is the lowest state found from four collinear starts. The list's distances and energies, per magnetic atom, are from rougher runs with fewer k-points, on the structure relaxed from parallel spins. With the full k-points, and relaxed only where that promised a gain, this state lies 12.4 meV per magnetic atom below the state whose large Mn spins are parallel. Relaxing this order promised next to no gain, so its structure is the one to which the parallel start relaxed. The atoms that count as magnetic here are all of the Mn and half of the Pa."]}}